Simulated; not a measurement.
{"formula": "Mg2FeMoO6", "space_group": "P1", "property": "magnetic ordering temperature, exchange couplings and magnons", "method": {"name": "r²SCAN+U (U = 2.5 eV on Fe and 2.7 eV on Mo) fit to collinear orders' energies, with a classical Monte Carlo", "program": "The DFT code and UppASD 6.0.2", "known_error": "On oxides and fluorides with a U it was mostly too low, and came within a quarter of the measured ordering temperature for 7 of 9 in our first test but only 1 of 11 in a second, where it gave 0.1 to 2 times the measured one, and it was far too high for a ferromagnetic iodide."}, "notes": ["These values belong to the calculated collinear order, which may well not be the real one, and another order would have others.", "The couplings are from the energies of collinear orders, with the relaxed crystal held. 38 runs were made, in cells of up to 40 atoms. The k-meshes have 48 to 108 points.", "The model leaves out anisotropy, which can hold a collinear order against a small gain.", "The Curie–Weiss temperature is much rougher than an ordering temperature, and can have the wrong sign where couplings compete.", "A coupling's neighbours are the number of such pairs that an atom of its first site has, on average.", "With the same couplings, quantum spins S would have mean-field and Curie–Weiss temperatures (S + 1)/S times as large as these classical ones.", "With a U the couplings and magnons may still be too strong. Classical spins order too low, which can hide that in the temperature.", "The remaining notes are on the crystal's structure and ground state.", "In our tests on oxides, the gap in r²SCAN with a U missed measured ones by 0.5 eV on average, and was about as often too wide as too narrow.", "r²SCAN+U can choose the wrong magnetic order, or give one to a crystal that really has none."], "caution": "Some of these results are doubtful; see the notes after them.", "values": {"neel_temperature_K": null, "mean_field_temperature_K": null, "curie_weiss_temperature_K": -19, "model_keeps_the_order": false, "magnon_bandwidth_meV": null, "mean_spins_with_what_they_induce_μB": {"Fe": 4.0}, "chief_couplings": [{"pair": "Fe–Fe", "distance_Å": 5.15, "neighbours": 2, "spins": "opposed", "J_meV": -0.44}, {"pair": "Fe–Fe", "distance_Å": 5.15, "neighbours": 2, "spins": "opposed", "J_meV": -0.21}, {"pair": "Fe–Fe", "distance_Å": 5.17, "neighbours": 2, "spins": "parallel", "J_meV": 0.3}, {"pair": "Fe–Fe", "distance_Å": 5.48, "neighbours": 2, "spins": "opposed", "J_meV": -0.85}, {"pair": "Fe–Fe", "distance_Å": 5.48, "neighbours": 2, "spins": "opposed", "J_meV": -0.67}, {"pair": "Fe–Fe", "distance_Å": 5.55, "neighbours": 2, "spins": "parallel", "J_meV": -0.48}, {"pair": "Fe–Fe", "distance_Å": 7.45, "neighbours": 2, "spins": "parallel", "J_meV": -0.1}, {"pair": "Fe–Fe", "distance_Å": 7.57, "neighbours": 2, "spins": "parallel", "J_meV": -0.32}, {"pair": "Fe–Fe", "distance_Å": 7.59, "neighbours": 2, "spins": "parallel", "J_meV": 0.36}, {"pair": "Fe–Fe", "distance_Å": 8.9, "neighbours": 2, "spins": "parallel", "J_meV": -0.01}, {"pair": "Fe–Fe", "distance_Å": 8.94, "neighbours": 2, "spins": "opposed", "J_meV": -0.02}]}, "structure": {"cell": {"a": 5.14, "b": 5.152, "c": 5.476, "alpha": 117.19, "beta": 90.99, "gamma": 119.63}, "sites": [["Mg", "1a", 0, 0, 0], ["Mg", "1a", 0.4955, 0.993, 0.4919], ["Fe", "1a", 0.7792, 0.5619, 0.3486], ["Mo", "1a", 0.294, 0.5882, 0.8791], ["O", "1a", 0.1017, 0.7772, 0.1697], ["O", "1a", 0.1915, 0.7581, 0.6842], ["O", "1a", 0.3918, 0.4867, 0.1756], ["O", "1a", 0.5571, 0.4829, 0.6935], ["O", "1a", 0.6753, 0.0599, 0.1626], ["O", "1a", 0.9267, 0.1368, 0.6966]], "relaxed_in": "r²SCAN+U (U = 2.5 eV on Fe and 2.7 eV on Mo)", "starting_structure": "a calculated one from the Alexandria database"}, "ground_state": {"method": "r²SCAN+U", "program": "dft", "energy_above_hull_meV_per_atom": 77, "magnetic_order": "antiferromagnetic"}, "notes_on_the_results": {"notes": ["Some of its fitted couplings may be false, so none of these values can be relied on.", "They are fitted to E = −Σ J e·e over pairs of unit vectors, so a positive J favours parallel spins. There are 16 couplings, out to 9.1 Å, which take in those of longer bonds. Of the couplings, 5 are too small to tell from none, and taken as none. The fit misses the energies by 0.01 meV per spin, where those energies span 4.4 meV per spin.", "All of one atom's couplings add up to: Fe +3.87 meV. In such a sum each counts as positive where it favours this order. In the model, parallel spins lie 4.4 meV per spin above this order, with the structure held.", "Cooled in UppASD, the model ends in a spiral or canted state, 0.14 meV per spin below this order. That gain is 6.8% of the cooled state's energy. In that state the Fe–Fe pairs at 5.55 Å that are parallel in this order have a mean cosine of +0.17, and the Fe–Fe pairs at 7.57 Å that are parallel in this order have a mean cosine of −0.39.", "In a classical Monte Carlo (UppASD) the cooled state orders at 10 K, against 16 K in mean field. Since that state isn't the collinear order that was calculated, neither of its temperatures is given as a value.", "The fit has strong couplings of opposite signs at about 7.6 Å. They may stand in for a longer bond that it lacks, in which case its ordering temperature and magnons may be far off."]}, "run_times": {"this_property": ["r²SCAN+U single point, 38 runs (spin-polarised): from 23 s (20 atoms, 90 k-points) to 1.7 min (40 atoms, 48 k-points) on 16 vCPUs, summing to 39 min.", "UppASD, classical Heisenberg Monte Carlo temperature scan with the model's ground state (2 spins and 22 couplings per cell, supercells of some thousands of spins): 42 s on 16 vCPUs (AMD EPYC).", "Together these used 11 vCPU-hours."]}}